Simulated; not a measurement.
{"formula": "MnS", "space_group": "F-43m", "property": "the optical frequencies, with the atoms that move in each", "method": {"name": "lattice dynamics at Γ, starting from the crystal as relaxed in LAK", "program": "VASP 6.6.1", "run_in": "LAK", "as_run": ["VASP calculated the vibrations at Γ from displacements in LAK, for the relaxed crystal, in its magnetic order and averaged over that order's domains."], "in_general": "The harmonic frequencies at the zone centre of the primitive cell are calculated in the ground state's own method and magnetic order, for a metal or an insulator. They leave out the longitudinal shift, anharmonicity and the rest of the zone, so they can't show that a crystal is stable. Against 15 or more crystals' measurements, r²SCAN's and HSE06's highest frequency was typically 2 or 3% off, more if soft. Our DFT code gives the force constants, or VASP the forces on displaced atoms, from which our own scripts take them. The scripts impose the crystal's symmetry and the acoustic sum rule, and find the modes."}, "notes": ["VASP calculated the vibrations at Γ from displacements in LAK, for the relaxed crystal, in its magnetic order and averaged over that order's domains."], "structure": {"cell": {"a": 5.631}, "sites": [["Mn", "4a", 0, 0, 0], ["S", "4c", 0.25, 0.25, 0.25]], "relaxed_in": "LAK", "starting_structure": "a measured one from the Crystallography Open Database"}, "values": {"lowest_optical_vibration_at_Γ_in_cm⁻¹": 278, "highest_vibration_at_Γ_without_the_longitudinal_shift_in_cm⁻¹": 278}, "notes_on_the_results": {"notes": ["Optical vibrations at Γ in cm⁻¹: 278 (×3). Its kinetic energy is 63% S and 37% Mn. In a polar crystal these are the transverse frequencies.", "Each element's frequency in cm⁻¹, if one of its atoms moved in every primitive cell, all in step, with the other atoms held, as a root mean square over sites and directions: Mn 169 and S 221. That leaves out the forces between an atom and its own copies, the nearest 4.0 Å away, so an atom that moved alone could be far faster. The root mean square of all the frequencies at Γ, with the three acoustic ones as zero, is 196 cm⁻¹."]}, "run_times": {"this_calculation": ["VASP, LAK forces in one displaced cell for Γ phonons, 8 runs (8 atoms, 75 k-points, spin-polarised): 3.7 to 5.5 min each on 16 vCPUs (AMD EPYC), summing to 35 min."]}}